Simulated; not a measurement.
{"formula": "Li3YSe3", "space_group": "R-3", "property": "band gap under pressure", "method": {"name": "r²SCAN, from cells of slightly less and more volume with the shape and atoms relaxed, at 0 K", "program": "dft", "known_error": "In our tests of r²SCAN on nine mostly stiff crystals without moments, the gap's dE/d ln V was on average 1.0 eV from the measured one and its dE/dP 7 meV per GPa, though a soft crystal's error per GPa can be many times that."}, "notes": ["The remaining notes are on the crystal's structure and ground state.", "The gap in r²SCAN is typically 20 to 30% too narrow, by our tests."], "caution": "Some of these results are doubtful; see the notes after them.", "structure": {"cell": {"a": 7.294, "c": 20.163}, "sites": [["Li", "18f", 0.0091, 0.3069, 0.1212], ["Y", "6c", 0, 0, 0.3339], ["Se", "18f", 0.0042, 0.3635, 0.9171]], "relaxed_in": "r²SCAN", "starting_structure": "a calculated one from the Alexandria database"}, "values": {"gap_slope_with_pressure_meV_per_GPa": -28.0, "gap_slope_with_log_volume_eV": 1.15, "least_direct_gap_slope_with_log_volume_eV": 0.23, "hydrostatic_bulk_modulus_GPa": 41.0}, "ground_state": {"method": "r²SCAN", "program": "dft", "energy_above_hull_meV_per_atom": 24, "band_gap_eV": 2.94, "magnetic_order": "none"}, "notes_on_the_results": {"notes": ["With 2% less and more volume (steps of 0.02 in ln V), and the shape and atoms relaxed, the pressure changes by +0.86 and −0.78 GPa, which is a bulk modulus of 41.0 GPa. Each 1% of volume changes a by 0.35% and c by 0.30%.", "The r²SCAN gap changes by −24 meV when squeezed and by +22 meV when stretched, so dE/d ln V is 1.15 eV and dE/dP is −28.0 meV per GPa.", "The least direct gap changes by −6 meV when squeezed and by +4 meV when stretched, so its dE/d ln V is 0.23 eV and its dE/dP is −5.7 meV per GPa.", "A slope of under 1 eV in the volume is within the method's error, so even its sign is unsure."]}, "run_times": {"this_property": ["r²SCAN relaxation in a fixed cell, 5 runs (14 atoms, 5×5×5 k-mesh): from 6 s (1 step) to 16 s (4 steps) on 16 vCPUs (Intel Xeon), summing to 53 s.", "r²SCAN single point with band energies, 3 runs (14 atoms, bands at 16 k-points): from 14 s (3×3×3 k-mesh) to 16 s (50 k-points) on 4 vCPUs (Intel Xeon), summing to 46 s.", "Together these used 17 vCPU-minutes."]}}